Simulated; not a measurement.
{"formula": "YCoC", "space_group": "P4_2/mmc", "property": "relaxed structure and formation energy", "method": {"name": "r²SCAN", "program": "dft", "known_error": "On magnetic metals in our tests, it missed measured formation enthalpies by 0.08 eV per atom and volumes by 2% on average. Its competing phases and elements may have used any of our builds. Put on one zero, their energies agreed within 0.13 meV per atom in nine of ten, but about one magnetic run in fifty ended in another state."}, "notes": ["A learned potential took the relaxation's first steps, and DFT finished it. No distortion of lower symmetry was looked for, except any that an order of spins or orbitals brings, so the crystal may be unstable against one.", "The hull is built from a list of measured and predicted phases of these elements, in the same method. Most of those were relaxed by a learned potential and then loosely by DFT, which in a few left the potential's cell as it was.", "In our tests the cohesive energies of 22 transition metals missed by 0.4 eV per atom on average, and a compound carries its elements' errors in proportion.", "The formation energy is relative to hcp Y (ferromagnetic in r²SCAN, unlike the real metal; the moments lower that metal by about 40 meV per Y atom), ferromagnetic fcc Co (lower in r²SCAN than its usual form) and graphite.", "r²SCAN puts the magnetic metals Cr, Fe and Co too low in energy beside many of their compounds, so one that has been made can seem unstable, most of all where that element is among its competing phases. In our tests, the formation energies of CoSb, Co₂P, Zr₂Co, HfCo₂, FeGe, FeSi and Cr₃Si lay about 0.1 to 0.2 eV per atom above measured ones, but those of Pt's alloys with Cr or Fe (CrPt₃, FePt, FePt₃ and Fe₃Pt) lay about as far below.", "r²SCAN can give a metal moments that are too large, or that the real one lacks, and can choose the wrong order."], "caution": "Some of these results are doubtful; see the notes after them.", "structure": {"cell": {"a": 3.632, "c": 6.946}, "sites": [["Y", "2e", 0, 0, 0.25], ["Co", "2b", 0.5, 0.5, 0], ["C", "2c", 0, 0.5, 0]], "relaxed_in": "r²SCAN", "before_relaxation": {"source": "a calculated one from the Materials Project", "space_group": "P4_2/mmc", "cell": {"a": 3.627, "c": 6.915}, "sites": [["Y", "2e", 0, 0, 0.25], ["Co", "2b", 0.5, 0.5, 0], ["C", "2c", 0, 0.5, 0]]}}, "values": {"formation_energy_eV_per_atom": -0.37, "energy_above_hull_meV_per_atom": 0, "cohesive_energy_eV_per_atom": 5.86, "band_gap_eV": 0.0, "states_at_fermi_level_per_eV_per_atom": 0.24, "unenhanced_sommerfeld_coefficient_mJ_per_K2_per_mol_of_atoms": 0.56, "density_g_per_cm3": 5.79, "volume_Å3_per_atom": 15.27, "magnetic_order": "antiferromagnetic", "kind_of_order_is_decided_in_this_method": true, "net_moment_μB_per_formula_unit": 0.0, "dimensions_of_bonding": 3, "is_polar": false, "nearest_neighbours_Å": {"Co–C": 1.82, "Y–C": 2.51}, "neighbours": {"Y": "4 C at 2.51 Å, 8 Co at 3.10 Å and 6 Y (2 at 3.47 and 4 at 3.63 Å) [YC₄ tetrahedron, angles 93 to 119°]", "Co": "2 C at 1.82 Å (180° apart) and 8 Y at 3.10 Å", "C": "2 Co at 1.82 Å (180° apart) and 4 Y at 2.51 Å [CCo₂Y₄ octahedron]"}, "shortest_distances_of_other_pairs_Å": {"Co–Co": 3.47}, "lowest_mixture_of_other_formulas": [{"formula": "Y3C4", "space_group": "P4/mnc", "share_of_atoms": 0.417, "formation_energy_eV_per_atom": -0.475, "structure_is_from": "the Materials Project"}, {"formula": "Y3Co8", "space_group": "Im-3m", "share_of_atoms": 0.393, "formation_energy_eV_per_atom": -0.14, "structure_is_by_analogy": true}, {"formula": "YCoC2", "space_group": "Cc", "share_of_atoms": 0.191, "formation_energy_eV_per_atom": -0.387, "structure_is_by_analogy": true}], "energy_above_that_mixture_meV_per_atom": -43}, "measured": ["Measured: Sommerfeld coefficient 4.67 mJ/(K²·mol of atoms).", "Measured: band gap 0 eV (a metal, no gap)."], "notes_on_the_results": {"notes": ["The states at the Fermi level are averaged over about 0.1 eV. Its bands overlap so little that this average may be what gives it most of them, so they and the Sommerfeld coefficient are only rough.", "Through its 4 C, Y shares edges with 2 Y, and corners with 8 Y (Y–C–Y 93 to 180°). That count leaves out Co.", "Learned potentials relaxed some other structures of this formula and put them higher, and DFT didn't calculate them. The nearest is in space group P4/mmm, and is estimated to lie about 75 meV per atom higher.", "The relaxed crystal is itself among the listed phases, one from the Materials Project, and the Materials Project or the COD lists a sample in its space group.", "It has no gap, as the valence and conduction bands overlap, by at least 0.06 eV."]}, "run_times": {"relaxation_and_ground_state": ["r²SCAN single point, 10 runs: from 6 s (6 atoms, 486 k-points, light settings) to 25 s (12 atoms, 256 k-points, spin-polarised, light settings) on 4 vCPUs (AMD EPYC), summing to 2.4 min.", "r²SCAN single point, 7 runs (spin-polarised): from 11 s (12 atoms, 256 k-points, light settings) to 20 s (24 atoms, 245 k-points) on 16 vCPUs (AMD EPYC), summing to 1.8 min.", "r²SCAN relaxation, 5 runs (spin-polarised): from 9 s (6 atoms, 400 k-points, 5 steps) to 46 s (12 atoms, 224 k-points, 5 steps) on 16 vCPUs (AMD EPYC), summing to 2.0 min.", "r²SCAN single point with band energies, 4 runs (24 atoms, 245 k-points, spin-polarised): from 31 s (bands at 27 k-points) to 77 s (bands at 194 k-points) on 16 vCPUs (AMD EPYC), summing to 3.1 min.", "Together these used 2.0 vCPU-hours."]}}